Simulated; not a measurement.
{"formula": "MnSnRuO6", "space_group": "P4_2nm", "property": "dielectric response", "method": {"name": "PBEsol+U (U = 3.9 eV on Mn and 3.5 eV on Ru) perturbation theory, at 0 K, in its magnetic order", "program": "dft", "known_error": "In our tests of PBEsol on magnetic insulators, nearly all with a U, the electronic permittivity was typically 17% above the measured one (17 crystals, whose mean errors ran from 5 to 40%), and the static one typically 15% off, mostly too high, and at worst by about 43% (19, many measured at room temperature), but no tested crystal had a moment on a 4d or 5d metal."}, "notes": ["The indices and the reflectance, at normal incidence, hold well below the gap and above the vibrations, and the polarisability is by Clausius and Mossotti's relation. A single permittivity is a mean over directions, and the single index and the reflectance follow from the mean electronic permittivity. The principal indices are listed lowest first, and the birefringence is their spread.", "Tensors have x along a and y in the plane of a and b, and a Born tensor is that of the atom at its site's listed position, with a row for each direction of the field. An element's sites are numbered in the structure's order.", "The listed frequencies are harmonic, at Γ and transverse, with each degenerate set given once. Stability away from Γ wasn't calculated.", "The static permittivity is for a cell that keeps its shape, so it leaves out any part from a piezoelectric strain.", "The values leave out spin–orbit coupling.", "The remaining notes are on the crystal's structure and ground state.", "The magnetic orders were compared without spin–orbit coupling, which is strong on Ru, and can change which is lowest.", "r²SCAN+U can choose the wrong magnetic order, or give one to a crystal that really has none."], "caution": "Some of these results are doubtful; see the notes after them.", "structure": {"cell": {"a": 4.574, "c": 9.219}, "sites": [["Mn", "2a", 0, 0, 0], ["Sn", "2a", 0, 0, 0.3329], ["Ru", "2a", 0, 0, 0.6663], ["O", "4c", 0.1839, 0.1839, 0.8387], ["O", "4c", 0.2007, 0.2007, 0.5031], ["O", "4c", 0.1961, 0.1961, 0.1583]], "relaxed_in": "r²SCAN+U (U = 1.7 eV on Mn)", "starting_structure": "a calculated one from the Alexandria database"}, "values": {"static_permittivity": 18.2, "electronic_permittivity": 8.92, "ionic_permittivity": 9.27, "refractive_index": 2.99, "principal_refractive_indices": [2.891, 2.891, 3.167], "birefringence": 0.275, "reflectance_below_the_gap": 0.248, "electronic_polarisability_Å3_per_formula_unit": 16.6, "static_permittivity_tensor": [[19.0, 0, 0], [0, 19.0, 0], [0, 0, 16.7]], "electronic_permittivity_tensor": [[8.36, 0, 0], [0, 8.36, 0], [0, 0, 10.0]], "born_charges_e": [{"site": "Mn", "mean": 4.56, "tensor": [[4.38, -0.96, 0], [-0.96, 4.38, 0], [0, 0, 4.93]]}, {"site": "Sn", "mean": 4.83, "tensor": [[4.8, -0.68, 0], [-0.68, 4.8, 0], [0, 0, 4.9]]}, {"site": "Ru", "mean": 4.51, "tensor": [[4.4, -2.34, 0], [-2.34, 4.4, 0], [0, 0, 4.73]]}, {"site": "O1", "mean": -2.19, "tensor": [[-1.81, -0.74, -0.14], [-0.74, -1.81, -0.14], [-0.07, -0.07, -2.94]]}, {"site": "O2", "mean": -2.17, "tensor": [[-2.24, -1.13, 0.33], [-1.13, -2.24, 0.33], [0.55, 0.55, -2.04]]}, {"site": "O3", "mean": -2.59, "tensor": [[-2.74, -1.69, -0.44], [-1.69, -2.74, -0.44], [-0.42, -0.42, -2.3]]}], "infrared_active_frequencies_cm-1": [117, 161, 200, 259, 280, 289, 295, 324, 341, 367, 478, 505, 523, 536, 553, 553, 583, 585, 630, 654, 709, 729], "permittivity_that_each_adds": [0.3, 0.09, 1.45, 0.08, 0.28, 0.01, 0.98, 0.36, 1.25, 0.0, 0.29, 0.07, 1.84, 0.95, 0.06, 0.06, 0.6, 0.0, 0.02, 0.57, 0.0, 0.0], "other_optical_frequencies_cm-1": [116, 175, 209, 243, 258, 313, 317, 349, 366, 544, 615, 621, 655, 694, 752], "highest_polar_longitudinal_frequency_cm-1": 731}, "ground_state": {"method": "r²SCAN+U", "program": "dft", "energy_above_hull_meV_per_atom": 46, "magnetic_order": "ferrimagnetic"}, "notes_on_the_results": {"notes": ["In r²SCAN+U the gap is under 0.3 eV, so the crystal was relaxed again in PBEsol+U, with a U of 3.9 eV on Mn and 3.5 eV on Ru. These results are for that crystal, and the structure that is given is the one from which it began. The new cell is 0.3% smaller, and its gap on the k-mesh is 0.64 eV.", "The k-mesh may be coarse for the vibrations. It wasn't refined further, since a small error in their forces would change the static permittivity by under 4%.", "The least direct gap is only 1.01 eV in PBEsol+U, whose gaps are usually too narrow, so the electronic permittivity and the figures that grow with it may be too large. In our tests r²SCAN's ε∞ was 7% above measurement in GaAs, but 29% in Cu₂O, whose band edge has d states.", "Of the 9.27 that the ions add to the mean permittivity, 1.84 comes from the vibration at 523 cm⁻¹ (kinetic energy 70% O, 17% Mn and 12% Ru), 1.45 from that at 200 cm⁻¹ (50% Sn, 36% O and 11% Ru) and 1.25 from that at 341 cm⁻¹ (61% Mn, 16% O, 13% Ru and 11% Sn). The lowest vibration that adds 0.1 or more is at 117 cm⁻¹ (77% Sn and 12% Ru), and adds 0.30. The polar vibrations' mean frequency, weighted by what each adds and taken over inverse squares, is 294 cm⁻¹.", "The lowest optical vibration's kinetic energy is 100% O, and the highest one's 100% O.", "With so narrow a gap the electronic permittivity can be far off.", "The remaining notes are on the crystal's structure and ground state.", "The crystal has moments on Ru, which has no U, and in our tests on such compounds so narrow a gap in r²SCAN+U was typically a seventh of HSE06's."]}, "run_times": {"this_property": ["PBEsol+U single point, 6 runs (18 atoms, spin-polarised): from 17 s (32 k-points, light settings) to 59 s (256 k-points) on 4 vCPUs (Intel Xeon), summing to 3.3 min.", "PBEsol+U search for the lowest filling of the orbitals, 2 runs (18 atoms, 16 k-points, spin-polarised, light settings): 16 to 70 s each on 4 vCPUs (Intel Xeon).", "PBEsol+U relaxation (18 atoms, 100 k-points, spin-polarised, 6 steps): 20 s on 16 vCPUs (Intel Xeon).", "PBEsol+U single point with band energies (18 atoms, 192 k-points, bands at 74 k-points, spin-polarised): 26 s on 16 vCPUs (Intel Xeon).", "PBEsol+U single point with band energies, 2 runs (18 atoms, 192 k-points, spin-polarised): 62 s (bands at 20 k-points) and 62 s (bands at 14 k-points) on 4 vCPUs (Intel Xeon).", "PBEsol+U DFPT Γ-point phonons, permittivity and Born charges with their ground state (18 atoms, 128 k-points, further k-points of its own for the field's response, spin-polarised): 2.1 min on 16 vCPUs (Intel Xeon).", "Together these used 73 vCPU-minutes."]}}